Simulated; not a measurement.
{"formula": "Ba4Pd", "space_group": "P2/m", "property": "plasma frequency and Fermi velocity", "method": {"name": "r²SCAN+rVV10", "program": "The DFT code and BoltzTraP2 26.3.1", "known_error": "In our tests on 28 metals, its plasma frequencies missed the measured ones by 13% in the median and were mostly too high, most of all in the magnets Fe and FeSn, at 1.7 and 2.6 times the measured."}, "notes": ["BoltzTraP2 interpolated the bands from 1615 irreducible k-points. The sums over the Fermi surface are at 300 K, without spin–orbit coupling. The plasma frequency is Drude's, unscreened. All electrons are taken to have one mean free path λ, which isn't calculated. Correlations that make electrons heavier are left out.", "These are the figures of the magnetic order that is given, and can change much with that order.", "The remaining notes are on the crystal's structure and ground state.", "r²SCAN+rVV10 can give a metal moments that are too large, or that the real one lacks, and can choose the wrong order."], "structure": {"cell": {"a": 7.475, "b": 4.728, "c": 7.491, "beta": 97.2}, "sites": [["Ba", "2m", 0.266, 0, 0.7125], ["Ba", "2n", 0.224, 0.5, 0.1991], ["Pd", "1a", 0, 0, 0]], "relaxed_in": "r²SCAN+rVV10", "starting_structure": "a calculated one from the Open Quantum Materials Database"}, "values": {"plasma_frequency_eV": 1.8, "rms_fermi_velocity_1e5_m_per_s": 3.74, "resistivity_times_mean_free_path_1e-16_ohm_m2": 59.2, "lowest_plasma_frequency_eV": 1.37, "highest_plasma_frequency_eV": 2.28, "resistivity_times_mean_free_path_along_best_axis_1e-16_ohm_m2": 37.2, "resistivity_times_mean_free_path_along_worst_axis_1e-16_ohm_m2": 97.9, "spin_polarisation_of_current_percent": -10}, "ground_state": {"method": "r²SCAN+rVV10", "program": "dft", "energy_above_hull_meV_per_atom": 0, "magnetic_order": "ferromagnetic"}, "notes_on_the_results": {"notes": ["The plasma frequency is 2.28 eV along a, 1.62 along b and 1.37 normal to the ab plane, with a root mean square of 1.80.", "The resistivity times λ is 37.2 × 10⁻¹⁶ Ω m² along a, 73.6 along b and 97.9 normal to the ab plane, with a harmonic mean of 59.2.", "The mean plasma frequency is 1.20 eV for the majority spin and 1.33 eV for the minority spin, which add in squares. In these sums the two spins have 0.21 and 0.25 states per eV and atom, with root-mean-square velocities of 3.69 and 3.78 × 10⁵ m/s. With one relaxation time, the current's spin polarisation is 10%, in favour of the minority spin."]}, "run_times": {"this_property": ["r²SCAN+rVV10 single point with band energies, 8 runs (5 atoms, 336 k-points, spin-polarised): from 36 s (bands at 320 k-points) to 71 s (bands at 612 k-points) on 16 vCPUs (AMD EPYC), summing to 7.1 min.", "BoltzTraP2, band interpolation and Boltzmann transport, 4 runs (5 atoms, 8 bands): from 4 s (87 irreducible k-points) to 15 s (1,615 irreducible k-points) on 4 vCPUs (AMD EPYC), summing to 27 s.", "Together these used 1.9 vCPU-hours."]}}